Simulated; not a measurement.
{"formula": "SrLa(BO3)2", "space_group": "C2/c", "property": "electric field gradients and quadrupole couplings", "method": {"name": "r²SCAN", "program": "dft", "known_error": "In our tests on 74 crystals, none a known magnet or with a U, 83 quadrupole couplings lay typically 10% from the measured ones, but small ones can be far off, and in four salts with nearly degenerate d orbitals Fe's Mössbauer splittings were mostly 1.6 to 3 times too large."}, "notes": ["The gradients are for atoms at rest. Vzz is the tensor's principal value of largest size. A coupling is the size of eQVzz/h, for the isotope's tabulated quadrupole moment Q (Stone, IAEA, INDC(NDS)-0833, 2021). A site's number counts its element's sites in the structure's order.", "The gradients are those of the magnetic state, whose order, uneven filling of the orbitals or slight distortion can give a site a gradient or an asymmetry that the structure's symmetry forbids. Where it makes a site's atoms differ, the largest is given. An NQR line leaves out the hyperfine field of that order, which would split it.", "The remaining notes are on the crystal's structure and ground state.", "r²SCAN can give a metal moments that are too large, or that the real one lacks, and can choose the wrong order."], "caution": "Some of these results are doubtful; see the notes after them.", "values": {"sites": {"Sr": {"Vzz_1e21_V_per_m2": -4.97, "asymmetry": 0.74, "isotope": "87Sr", "quadrupole_coupling_size_MHz": 36.7, "highest_NQR_line_MHz": 5.83}, "La": {"Vzz_1e21_V_per_m2": -9.83, "asymmetry": 0.49, "isotope": "139La", "quadrupole_coupling_size_MHz": 49.0, "highest_NQR_line_MHz": 10.2}, "B": {"Vzz_1e21_V_per_m2": 2.67, "asymmetry": 0.04, "Vzz_axis": "at 88° to its shortest bond (to O)", "isotope": "11B", "quadrupole_coupling_size_MHz": 2.62, "highest_NQR_line_MHz": 1.31}, "O1": {"Vzz_1e21_V_per_m2": 3.67, "asymmetry": 0.29, "isotope": "17O", "quadrupole_coupling_size_MHz": 2.27, "highest_NQR_line_MHz": 0.671}, "O2": {"Vzz_1e21_V_per_m2": 3.04, "asymmetry": 0.8, "isotope": "17O", "quadrupole_coupling_size_MHz": 1.88, "highest_NQR_line_MHz": 0.515}, "O3": {"Vzz_1e21_V_per_m2": 3.42, "asymmetry": 0.86, "isotope": "17O", "quadrupole_coupling_size_MHz": 2.12, "highest_NQR_line_MHz": 0.573}}}, "structure": {"cell": {"a": 8.882, "b": 9.694, "c": 6.86, "beta": 110.92}, "sites": [["Sr", "4e", 0, 0.1587, 0.25], ["La", "4e", 0, 0.6078, 0.25], ["B", "8f", 0.2458, 0.1041, 0.7236], ["O", "8f", 0.1027, 0.3852, 0.1282], ["O", "8f", 0.1525, 0.2175, 0.648], ["O", "8f", 0.1937, 0.0212, 0.1334]], "relaxed_in": "r²SCAN", "starting_structure": "a calculated one from the Alexandria database"}, "ground_state": {"method": "r²SCAN", "program": "dft", "energy_above_hull_meV_per_atom": 122, "magnetic_order": "antiferromagnetic", "kind_of_order_is_decided_in_this_method": false}, "notes_on_the_results": {"notes": ["Among the atoms of B, Vzz lies along 2 different directions.", "By Löwdin's projections, B's p orbital along the axis of Vzz holds 0.54 electrons, and the two across it 0.65 each on average. These counts move charge from anions to cations, so they compare only between sites with like neighbours, and to about 0.03 electron. In our tests an imbalance of under 0.2 electron followed the gradient poorly.", "At Sr, La, O1, O2 and O3, a coarser mesh of k-points may change the gradient by up to a quarter, or by 0.04 × 10²¹ V/m² where it is small.", "Where the asymmetry is near 1, Vzz's sign and axis say little.", "The remaining notes are on the crystal's structure and ground state.", "The magnetic order is undecided, since the lowest states are too close to rank with confidence.", "The crystal's carriers and moments are those of holes in its anions' p bands. A functional without exact exchange spreads such holes too far, and so can a hybrid on the same symmetric structure. A real crystal would probably trap them, on single anions or in bonds between two, and not be a magnetic metal."]}, "run_times": {"this_property": ["r²SCAN single point with electric field gradients, 2 runs (20 atoms, spin-polarised): 77 s (324 k-points) and 2.6 min (700 k-points) on 16 vCPUs (AMD EPYC).", "r²SCAN single point (20 atoms, 324 k-points, spin-polarised): 2.8 min on 16 vCPUs (AMD EPYC).", "Together these used 1.8 vCPU-hours."]}}